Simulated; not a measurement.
{"step": "SiH2CH3* → CH3* + SiH2*", "face": "Mo₃Si(110)", "about": "Part of a network of reactions for the thermal atomic layer deposition of Mo3Si on itself. The slab was cut from the crystal at rev-vdW-DF2's lattice (a = 4.891 Å), and is 6.7 Å thick, with its lowest 44% of atoms held and Si outermost. In rev-vdW-DF2 it had the lowest surface energy of 15 endings of 5 low-index faces that aren't polar, each in its smallest cell, at chemical potentials midway between those of the film's equilibria with its two neighbouring solids. In rev-vdW-DF2's tests of this slab with Cl, CO and an adatom, a finer k-mesh than the energies' moved an energy of adsorption by up to 0.008 eV (0.5%), a wider cell (where the site was the same) by 0.005 eV (0.3%), and more held layers by 0.05 eV (3.1%), where the percentages are of those energies' mean size.", "method": "Plane-wave PAW DFT in our DFT code. rev-vdW-DF2 made the structures and vibrations, from starts that learned potentials proposed, and r²SCAN+rVV10, optB88-vdW and RPBE are single points on those structures. optB88-vdW is close kin to rev-vdW-DF2, so their agreement shows little, and RPBE has no dispersion, so it binds large fragments too weakly. A star marks what is adsorbed. Each fragment is alone in its cell on a clean face, where a film that grows is crowded and rough. Energies are electronic, with no zero-point energy unless they say so. The slab is Mo48Si24, with its lowest 32 atoms held, in a cell of 1.35 nm² by 22.5 Å, with a dipole correction. Its k-mesh is 2×2 shifted for structures and 3×3 shifted for energies, which are extrapolated from a Gaussian smearing of 0.2 eV. Each energy had a search for lower electronic states. rev-vdW-DF2's also tested for a magnet, and the other methods have spin only where it found one. Wavenumbers are with the slab held still, so by the reduced mass the stretch of a bond to one of its atoms is too low, by up to about half where that atom is much the lighter. Reactants and products are each at their lowest found, and apart, from runs that aren't among those timed here. Atoms count as bonded within 1.22 times the sum of their covalent radii plus 0.1 Å, and hollows of different stacking aren't told apart.", "search": "The learned potential PET-MAD began 18 scans and 40 guesses with the bonds half made, and refined the lowest, which it also tried at 24 other places. Another learned potential climbed from 32 copies of the lowest tops. DFT tried 2 of the lowest paths, and a lower one may exist. Moves between sites and conformers are taken to be faster than the step. One calculator jumped between all these structures, which is the likely cause of any warning on its trajectory's energy.", "known_errors": ["Against 15 barriers of small molecules on Ru, Rh, Ir and NiAl, derived from measurements (three are those of functionals that match molecular beams, one of them RPBE), the mean absolute error was 0.41 eV (46% of the mean size) in rev-vdW-DF2, 0.50 (55%) in r²SCAN+rVV10, 0.35 (39%) in optB88-vdW and 0.16 (18%) in RPBE. On average rev-vdW-DF2 put the 7 from the gas 0.56 eV (77%) too low, the 5 splittings on the surface 0.29 eV (31%) too low and the 3 recombinations 0.28 eV (22%) too high. In rev-vdW-DF2, 29 differences between them of over 0.2 eV (0.87 on average) were 58% off, and 86% had the right sign. So rev-vdW-DF2 missed our pass mark (0.2 eV and 25%, with differences under 50% off and 85% right in sign). RPBE met it. Trends between faces are barely tested. No measured case had a halogen, a precursor or a large ligand, or was on Mo or a silicide.", "A random 162 steps were searched again on PET-MAD alone, about three times as hard and from another seed. In rev-vdW-DF2 its top was over 0.1 eV lower (about 14% of a typical barrier) in 24, and that much higher in 11. Only 10 of the lower ones were converged saddles that lead to the products, and those were at most 0.5 eV lower.", "As a test of the program alone, VASP made r²SCAN+rVV10 single points on the same structures for 1099 steps of smaller fragments without spin. Its barriers differed from our DFT code's by a mean 0.004 eV (0.6% of their mean size), and by at most 0.03."], "outcome": "The top is a saddle that was converged on DFT's forces, with a negative curvature along its mode. DFT relaxations from its two sides gave the structures before and after it. Those could stop at 0.05 eV/Å, so either may be a shelf and no true minimum.", "top_above_the_reactants_eV": {"rev-vdW-DF2": 1.02, "r²SCAN+rVV10": 1.11, "optB88-vdW": 0.99, "RPBE": 1.08, "range": "0.12 eV, 11% of their mean size (0.12 eV without RPBE)"}, "reaction_energy_eV": {"rev-vdW-DF2": 0.25, "r²SCAN+rVV10": 0.34, "optB88-vdW": 0.18, "RPBE": 0.28, "range": "0.16 eV, 61% of their mean size (0.16 eV without RPBE)", "signs": "agree"}, "rates": {"about": "By transition-state theory, at kT/h over the highest in free energy of the top and the two sides, with no tunnelling, diffusion or count of equivalent paths. Where two fragments meet, a constant is per site, and is to be multiplied by both coverages. The adsorbate's atoms vibrate harmonically on a rigid slab, with imaginary modes and those under 50 cm⁻¹ raised to that, which understates the entropy of what is loosely bound.", "°C": [200, 300, 400], "forward": {"rev-vdW-DF2_zero_point_change_to_the_top_eV": -0.02, "rev-vdW-DF2_prefactor_over_the_top_at_300_°C_per_s": "1.9e+12", "log10_rate_constant_per_s": {"rev-vdW-DF2": [1.6, 3.5, 4.8], "r²SCAN+rVV10": [0.6, 2.7, 4.1], "optB88-vdW": [1.9, 3.8, 5.0], "RPBE": [1.0, 3.0, 4.4], "range": [1.3, 1.1, 0.9], "range_without_RPBE": [1.3, 1.1, 0.9]}}, "backward": {"rev-vdW-DF2_zero_point_change_to_the_top_eV": 0.0, "rev-vdW-DF2_prefactor_over_the_top_at_300_°C_per_s": "7.4e+11", "log10_rate_constant_per_s": {"rev-vdW-DF2": [3.7, 5.1, 6.1], "r²SCAN+rVV10": [3.7, 5.1, 6.1], "optB88-vdW": [3.3, 4.8, 5.8], "RPBE": [3.4, 4.9, 5.9], "range": [0.4, 0.3, 0.3], "range_without_RPBE": [0.4, 0.3, 0.3]}}}, "in_rev-vdW-DF2": {"apart": {"SiH2CH3*": "Si to 2 Mo and 2 Si; H to 1 Mo (×2)", "CH3*": "C to 1 Si", "SiH2*": "Si to 2 Mo and 2 Si; H to 1 Mo"}, "along_the_path": {"before": {"eV_against_the_top_on_the_structures_mesh": -0.68, "parting_C1–Si5_Å": 1.9, "bonded": "Si to 2 Mo and 2 Si; H to 1 Mo"}, "top": {"eV_against_the_top_on_the_structures_mesh": 0.0, "parting_C1–Si5_Å": 2.21, "bonded": "C to 1 Si; Si to 2 Mo and 2 Si; H to 1 Mo"}, "after": {"eV_against_the_top_on_the_structures_mesh": -0.6, "parting_C1–Si5_Å": 3.15, "bonded": "C to 1 Si; Si to 2 Mo and 2 Si; H to 1 Mo"}}, "at_the_top": {"bonds_to_the_slab_Å": {"C1–Si(s)": [2.19], "Si5–Si(s)": [2.44, 2.78], "Si5–Mo(s)": [2.47, 2.62], "H7–Mo(s)": [1.83]}, "own_bonds_Å": {"C1–H2": 1.1, "C1–H3": 1.1, "C1–H4": 1.1, "C1–Si5": 2.21, "Si5–H6": 1.5, "Si5–H7": 1.69}, "bader_charge_e": -0.46, "bader_charges_e": {"C1": -0.7, "H2": 0.04, "H3": 0.06, "H4": 0.04, "Si5": 1.25, "H6": -0.6, "H7": -0.55}, "work_function_eV": {"clean": 4.7, "with_it": 4.39}, "d_band_centre_of_the_bonded_atoms_when_clean_eV": -0.28, "largest_move_of_a_slab_atom_Å": 0.13, "wavenumbers_cm-1": "255i 125 146 174 214 325 365 550 589 649 705 719 1190 1202 1373 1382 1517 2084 2912 2964 3024", "structure_Å": "C1 0.00 0.00 2.24; H2 0.34 -0.88 2.81; H3 0.91 0.57 1.98; H4 -0.58 0.70 2.87; Si5 -1.90 -0.86 1.51; H6 -2.41 -0.96 2.92; H7 -2.59 0.67 1.33; Si(s) -0.08 -0.15 0.05; Mo(s) -1.72 -2.29 -0.49; Mo(s) -2.55 0.70 -0.50; Si(s) -4.14 -1.49 -0.01"}}, "run_times": ["a search for a fragment's poses with the learned potential PET-MAD (79 atoms): 223 s on 16 vCPUs (AMD EPYC).", "a search for a step's saddles with the learned potential PET-MAD (79 atoms): 687 s on 16 vCPUs (AMD EPYC).", "rev-vdW-DF2 search for a saddle and its ends in our DFT code, with the learned potential PET-MAD choosing the steps (79 atoms): 545 s on 16 vCPUs (AMD EPYC).", "rev-vdW-DF2 relaxation of a slab in our DFT code (72 atoms): 31 s on 16 vCPUs (AMD EPYC).", "rev-vdW-DF2 single point on a slab in our DFT code, with a search for lower electronic states, 3 runs (72 to 79 atoms): 19 to 374 s each on 16 vCPUs (AMD EPYC).", "r²SCAN+rVV10 single point on a slab in our DFT code, with a search for lower electronic states, 2 runs (72 to 79 atoms): 95 to 184 s each on 16 vCPUs (AMD EPYC).", "optB88-vdW single point on a slab in our DFT code, with a search for lower electronic states, 2 runs (72 to 79 atoms): 30 to 63 s each on 16 vCPUs (AMD EPYC).", "RPBE single point on a slab in our DFT code, with a search for lower electronic states, 2 runs (72 to 79 atoms): 39 to 70 s each on 16 vCPUs (AMD EPYC).", "searches for saddles and their ends with a learned potential, and not DFT (79 atoms): 25 s on one shared H100.", "rev-vdW-DF2 force constants of an adsorbate by finite differences in our DFT code, 2 runs (79 atoms): 439 to 503 s each on 16 vCPUs (AMD EPYC)."]}